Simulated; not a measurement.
{"formula": "RhSn3", "space_group": "Cmce", "property": "orbital make-up of the electronic states", "method": {"name": "r²SCAN, with Löwdin's projections of the states", "program": "our DFT code", "known_error": "In our tests on 61 crystals, our DFT code and VASP agreed within 0.05 eV on a centre and 1 point on a share nine times in ten, but another choice of orbitals often changes a share by 10 to 60% of itself, and typically moves a centre by 0.1 eV, or by 0.3 for an early metal's d and 0.7 for a metal's p."}, "notes": ["Our DFT code projects the states on free atoms' orbitals, made orthogonal by Löwdin's method, and our own script averages over energy, so counts and shares are approximate.", "A shell's centre is the mean energy of the middle 80% of its filled states, over all its element's atoms, and its marks are the means around their 10% and 90% points. Its count includes its share of the bonds, so a formally empty shell has one too.", "Energies are from the Fermi level, and states are counted down to −12 eV, or −17 for Sn 5s and Sn 5p. A shell may have gaps between its marks, so its centre is a mean and needn't be a level. Weight in a distant band can pull a mark far out, and the centre too.", "Densities of states are of both spins, and are converged to about 5%, except beside narrow peaks and in dips. Those at the Fermi level are averaged over about 0.1 eV, so beside a steep edge they take in its tail.", "The rest of the states lies in shells that aren't named, such as most elements' outer s, or in no orbital, as between the atoms. Most metals' empty p shells aren't projected on, so their neighbours' counts and shares take in part of that weight.", "These states are calculated without spin–orbit coupling, which would split Sn 5p.", "The remaining notes are on the crystal's structure and ground state.", "r²SCAN puts grey tin, the reference for Sn, about 0.1 eV per atom too far below white tin, the metal (against the real difference in Mehl et al., arXiv:2010.07168). So a metal's formation energy can be about 0.1 eV too high for each Sn atom, as our fit to measured intermetallics also finds, with a wide scatter. That changes its energy above the hull only where elemental Sn is a competing phase."], "structure": {"cell": {"a": 17.275, "b": 6.364, "c": 6.37}, "sites": [["Rh", "8d", 0.0836, 0, 0], ["Sn", "8f", 0, 0.1604, 0.3395], ["Sn", "16g", 0.1677, 0.1782, 0.6792]], "relaxed_in": "r²SCAN", "starting_structure": "a calculated one, made by putting other elements into a structure from the Materials Project or the Crystallography Open Database and relaxing it with the learned potential PET-OMat"}, "values": {"filled_shells": {"Rh 4d": {"electrons_per_atom": 8.5, "centre_eV": -2.71, "lower_mark_eV": -4.8, "upper_mark_eV": -1.1}, "Sn 5s": {"electrons_per_atom": 1.5, "centre_eV": -7.12, "lower_mark_eV": -10.1, "upper_mark_eV": -2.3}, "Sn 5p": {"electrons_per_atom": 2.4, "centre_eV": -3.44, "lower_mark_eV": -8.4, "upper_mark_eV": -0.7}}, "states_at_the_fermi_level_per_eV_per_atom": 0.29, "mean_states_per_eV_per_atom_in_ranges_from_the_fermi_level": {"−1.5 to 0 eV": 0.6, "−0.3 to 0 eV": 0.38, "0 to 0.3 eV": 0.31, "0 to 1.5 eV": 0.34}, "shares_at_the_fermi_level_percent": {"Sn 5p": 54, "Rh 4d": 26, "Sn 5s": 15, "the rest": 5}, "states_at_the_fermi_level_per_eV_per_atom_of_its_element": {"Rh 4d": 0.3, "Sn 5s": 0.059, "Sn 5p": 0.21}}, "ground_state": {"method": "r²SCAN", "program": "our DFT code", "energy_above_hull_meV_per_atom": 37, "magnetic_order": "none"}, "notes_on_the_results": {"notes": ["Within 1.5 eV of the Fermi level the density of states, per eV and atom and averaged over about 0.1 eV, is highest (1.01) at −1.45 eV. Within 1.5 eV of the Fermi level it is lowest (0.25) at +0.40 eV."]}, "run_times": {"this_property": ["Our DFT code, r²SCAN single point with density of states (16 atoms, 6×6×6 k-mesh, 11×11×11 k-mesh for the density of states): 87 s on 16 vCPUs (AMD EPYC)."]}}